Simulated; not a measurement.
{"formula": "TiTa8", "space_group": "I4/mmm", "property": "plasma frequency and Fermi velocity", "method": {"name": "r²SCAN", "program": "The DFT code and BoltzTraP2 26.3.1", "known_error": "In our tests on 28 metals, its plasma frequencies missed the measured ones by 13% in the median and were mostly too high, most of all in the magnets Fe and FeSn, at 1.7 and 2.6 times the measured."}, "notes": ["These are the figures of the magnetic order that is given, and can change much with that order.", "The remaining notes are on the crystal's structure and ground state.", "r²SCAN can give a metal moments that are too large, or that the real one lacks, and can choose the wrong order."], "caution": "Some of these results are doubtful; see the notes after them.", "values": {"plasma_frequency_eV": null, "rms_fermi_velocity_1e5_m_per_s": null, "resistivity_times_mean_free_path_1e-16_ohm_m2": null}, "structure": {"cell": {"a": 9.873, "c": 3.312}, "sites": [["Ti", "2a", 0, 0, 0], ["Ta", "8h", 0.3328, 0.3328, 0], ["Ta", "8i", 0.3325, 0, 0]], "relaxed_in": "r²SCAN", "starting_structure": "a calculated one from the Alexandria database"}, "ground_state": {"method": "r²SCAN", "program": "dft", "energy_above_hull_meV_per_atom": 38, "magnetic_order": "antiferromagnetic", "kind_of_order_is_decided_in_this_method": false}, "notes_on_the_results": {"notes": ["The sums over the Fermi surface are at 300 K, without spin–orbit coupling. The plasma frequency is Drude's, unscreened. All electrons are taken to have one mean free path λ, which isn't calculated. Correlations that make electrons heavier are left out. The figures below failed a check, so they are only a guide, and aren't given as values.", "The plasma frequency is 5.02 eV in the ab plane and 6.53 along c, with a root mean square of 5.57. The root-mean-square velocity is 3.89 × 10⁵ m/s. On their own k-mesh, these sums have 1.40 states per eV and atom at the Fermi level.", "The resistivity times λ is 8.15 × 10⁻¹⁶ Ω m² in the ab plane and 4.90 along c, with a harmonic mean of 6.68.", "These figures aren't quite converged: between the two densest k-meshes that were used, the lowest, the middle and the highest plasma frequency differ by 0.29, 0.25 and 0.13 eV, and their root mean square by 4%.", "These figures fail our check of the slopes at some points, where the interpolated ones are about 7% too shallow.", "The remaining notes are on the crystal's structure and ground state.", "The magnetic order is undecided, since the lowest states are too close to rank with confidence."]}, "run_times": {"this_property": ["r²SCAN single point with band energies, 48 runs (18 atoms, 324 k-points, spin-polarised): from 62 s (bands at 76 k-points) to 2.2 min (bands at 400 k-points) on 16 vCPUs (AMD EPYC), summing to 84 min.", "BoltzTraP2, band interpolation and Boltzmann transport, 4 runs (18 atoms, 42 bands): from 7 s (76 irreducible k-points) to 24 s (1,371 irreducible k-points) on 4 vCPUs (AMD EPYC), summing to 51 s.", "BoltzTraP2, band interpolation and Boltzmann transport, 2 runs (18 atoms, 42 bands): 50 s (3,524 irreducible k-points) and 8.3 min (10,394 irreducible k-points) on 32 vCPUs (AMD EPYC).", "Together these used 27 vCPU-hours."]}}